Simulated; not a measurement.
{"formula": "AgInF5", "space_group": "Immm", "property": "refractive index and optical absorption", "method": {"name": "r²SCAN by independent particles, moved to HSE06's gap, without excitons, local fields, phonons or spin–orbit coupling", "program": "dft", "known_error": "We have no test on magnets, and in our tests on 54 other crystals with direct gaps over 1.2 eV, it missed the refractive index measured below the gap by 3% on average."}, "notes": ["Spin–orbit coupling, which is left out, may change the gap and this spectrum.", "The onsets share the error of HSE06's gap. We have no test on such magnets, and in our tests on 44 magnetic insulators of 3d metals HSE06 missed the measured gap by 0.7 eV on average.", "The remaining notes are on the crystal's structure and ground state.", "r²SCAN can choose the wrong magnetic order, or give one to a crystal that really has none."], "caution": "Some of these results are doubtful; see the notes after them.", "values": {"refractive_index_at_long_wavelengths": 1.62, "electronic_permittivity": 2.61, "refractive_index_at_589_nm": 1.7, "refractive_index_at_589_nm_by_polarisation": {"along a": 1.71, "along b": 1.57, "along c": 1.8}, "birefringence_at_long_wavelengths": 0.18, "birefringence_at_589_nm": 0.235, "abbe_number": null, "onset_of_direct_absorption_at_1_per_μm_eV": 2.9, "onset_above_band_gap_eV": 0.24, "onset_of_direct_absorption_at_10_per_μm_eV": 3.04, "direct_absorption_at_589_nm_per_μm": 0, "efficiency_of_an_ideal_solar_cell_0.5_μm_thick_by_direct_absorption_percent": 5.8}, "structure": {"cell": {"a": 4.082, "b": 6.689, "c": 8.209}, "sites": [["Ag", "2a", 0, 0, 0], ["In", "2c", 0.5, 0.5, 0], ["F", "2d", 0.5, 0, 0.5], ["F", "4h", 0, 0.307, 0.5], ["F", "4i", 0, 0, 0.2462]], "relaxed_in": "r²SCAN", "starting_structure": "a calculated one from the Alexandria database"}, "ground_state": {"method": "r²SCAN", "program": "dft", "energy_above_hull_meV_per_atom": 74, "magnetic_order": "antiferromagnetic"}, "notes_on_the_results": {"notes": ["Every transition is moved up by 1.75 eV, which makes the least direct gap 2.67 eV, as in HSE06. That is also its band gap.", "The transition across r²SCAN's least direct gap is forbidden or nearly so: its Kane energy 2|p|²/m is under 0.01 eV. The first transition at that point whose mean Kane energy is 1 eV or more lies 2.43 eV higher.", "Some polarisation reaches 1 per μm at 2.80 eV, and at 2.98 eV all of them do, a spread of 0.18 eV. By axis, it is first reached at 2.81 eV along a, 2.96 eV along b and 2.95 eV along c.", "Up to 10 eV, the mean ε₂, smoothed by 0.1 eV, has peaks of 3.0 at 3.1 eV, 0.34 at 3.7 eV, 1.6 at 4.7 eV and 2.2 at 5.4 eV.", "The mean index rises by 0.1061 from 656 to 486 nm, for an Abbe number of 6.6, which doesn't count, since the crystal absorbs at or near those wavelengths.", "Sunlight (AM1.5G) offers 4.3 mA/cm² above the band gap of 2.67 eV, of which a film 500 nm thick on a mirror, with no reflection at its front, absorbs 2.7. With only the radiative loss of a perfect absorber with that gap, a film's efficiency would be 5.8%. That is as uncertain as the absorption near the edge.", "The shift exceeds the gap that it corrects, so the strength of the absorption near the edge is uncertain. Where that absorption is strong, the index is uncertain too, even at long wavelengths. In a magnet one shift for all transitions is crude, and those within an ion's own shell, which colour many such crystals, are missing.", "The order of its spins splits polarisations that the given structure makes alike, so the spread of the onsets is unsure, and the birefringence may owe something to that order.", "The remaining notes are on the crystal's structure and ground state.", "Without a U, the gap in r²SCAN of a compound with moments on an open d shell can be several times too narrow."]}, "run_times": {"this_property": ["HSE06 single point with band energies (14 atoms, 36 k-points, bands at 4 k-points, spin-polarised): 23 s on 16 vCPUs (AMD EPYC).", "r²SCAN single point with independent-particle optics (14 atoms, 180 k-points, 114 bands, k·p interpolation between the k-points, spin-polarised): 52 s on 16 vCPUs (AMD EPYC).", "r²SCAN single point with independent-particle optics (14 atoms, 180 k-points, 1 k-point for the optics, 19 empty bands, spin-polarised): 20 s on 16 vCPUs (AMD EPYC).", "Together these used 25 vCPU-minutes."]}}